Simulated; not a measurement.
{"formula": "Ag2S", "space_group": "P4/nmm", "property": "band gap", "method": {"name": "HSE06, without phonons or spin–orbit coupling, but for the values that name the coupling", "program": "dft", "known_error": "In our tests on 80 compounds of Cu or Ag, HSE06 missed the measured gap by 0.35 eV on average, and was usually too narrow."}, "notes": ["HSE06's band edges were sought on its k-mesh, at points where the ground state's bands lie at or near their edges, and where its own levels pointed to a narrower gap. So a place that symmetry doesn't fix is usually taken from those bands, and is only rough.", "Coordinates of k are in the reciprocal axes of the conventional cell."], "values": {"band_gap_eV": 0.85, "gap_type": "indirect", "valence_top_at": "Z", "conduction_bottom_at": "Γ", "least_direct_gap_eV": 2.02, "least_direct_gap_at": "near k = (0, 0, 0.04)", "band_gap_with_spin_orbit_eV": 0.78}, "measured": ["Measured on Ag2S (α): band gap 0.9 eV (bulk, approximate).", "Measured on Ag2S (P21/c): band gap 1.03 eV.", "Measured on Ag2S (low-temperature monoclinic, P21/c): band gap 1.0 eV (298 K).", "Measured on Ag2S (P21/c): band gap 1.0 eV (diffuse reflectance spectroscopy).", "Measured on Ag2S (monoclinic, P21/c): band gap 1.0 eV."], "structure": {"origin_choice": 2, "cell": {"a": 5.768, "c": 3.883}, "sites": [["Ag", "4d", 0, 0, 0], ["S", "2c", 0.25, 0.25, 0.3456]], "relaxed_in": "r²SCAN+rVV10", "starting_structure": "a calculated one from the Alexandria database"}, "ground_state": {"method": "r²SCAN+rVV10", "program": "dft", "energy_above_hull_meV_per_atom": 34, "band_gap_eV": 0.35, "magnetic_order": "none"}, "notes_on_the_results": {"notes": ["The gap with spin–orbit coupling is HSE06's, less the 0.07 eV that the coupling takes from the gap in r²SCAN on this structure.", "The remaining notes are on the crystal's structure and ground state.", "The crystal's relaxation began in space group P2_1/m with 6 atoms in the primitive cell, and ended within 0.03 Å of the higher symmetry of space group P4/nmm.", "The crystal lies 34 meV per atom above another structure of this formula, one from the Materials Project in space group Cmcm."]}, "run_times": {"this_property": ["HSE06 single point with band energies (6 atoms, 126 k-points, bands at 2 k-points): 19 s on 16 vCPUs (AMD EPYC).", "HSE06 single point (6 atoms, 126 k-points): 13 s on 16 vCPUs (AMD EPYC).", "r²SCAN single point, 2 runs (6 atoms): 6 s (72 k-points) and 18 s (300 k-points) on 4 vCPUs (Intel Xeon).", "r²SCAN single point with band energies (6 atoms, 160 k-points, bands at 272 k-points): 6 s on 16 vCPUs (Intel Xeon).", "r²SCAN single point with band energies, 2 runs (6 atoms, 160 k-points, bands at 10 k-points): 7 to 9 s each on 4 vCPUs (AMD EPYC).", "r²SCAN+SOC single point with band energies (6 atoms, 120 k-points, with a search for the band edges over many further k-points): 8 s on 16 vCPUs (Intel Xeon).", "Together these used 15 vCPU-minutes.", "Of these, the runs added for a study of the band edges with spin–orbit coupling (methods run: r²SCAN, r²SCAN+SOC) used 6.4 vCPU-minutes.", "A calculation may also rest on runs that weren't added for it."]}}